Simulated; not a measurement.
{"formula": "Ge", "space_group": "P6_3/mmc", "property": "point defect", "of": {"defect": "Ga on Ge's site", "site": ["Ge", "4f", "1/3", "2/3", 0.1559]}, "method": {"name": "r²SCAN supercell at one k-point, searched from several starting structures in PBEsol, corrected for its size, and set against HSE06's band edges", "program": "VASP 6.6.1, with our DFT code for the band edges and the permittivity, and pydefect 0.10.1 for the correction", "known_error": "Twenty-four acceptors' levels were 0.26 eV from measured ones on average, and mostly too deep; formation energies were 0.5 eV off for Schottky and Frenkel pairs, nearly all in halides, and a like calculation of neutral oxygen vacancies was 0.8 eV off."}, "notes": ["Charges from +1 to −1 were calculated, in a supercell of 56 atoms whose images lie 10.6 Å apart. There, at one mean-value k-point, away from Γ, VASP relaxed eight defect structures with PBEsol, and then, with r²SCAN, the best at each charge that the defect held. A relaxation stops, often at its first step in the second functional, once it is predicted to gain under 4 meV more in the first or 8 meV in the second, and that gain is counted. One that runs out of steps may have up to 50 meV left. The size correction (after Kumagai and Oba) uses a static permittivity of 14.6 to 15.7 by axis, from our DFT code's perturbation theory with r²SCAN. That functional gives this crystal a direct gap of only 0.27 eV, so the permittivity is a rough one, from a coarse k-mesh that avoids the points of high symmetry. Of two sites it is on the one that is lowest at a charge of −1, by 0.00 eV in PBEsol. Its other charges were started only there, and on another site its levels may differ.", "Only the nearest neighbours are listed, so longer bonds may be left out."], "caution": "Some of these results are doubtful; see the notes after them.", "values": {"host_band_gap_eV": 0.57, "stable_charges": [0, -1], "transition_levels": [{"charges": "0/-1", "above_valence_band_eV": 0.02, "below_conduction_band_eV": 0.55, "kind": "shallow acceptor"}], "formation_energy_with_fermi_level_at_valence_band_top_eV": {"0": 0.07, "-1": 0.09}, "formation_energy_with_fermi_level_in_mid_gap_eV": -0.2, "growth_for_these_energies": {"favours_the_defect": "most", "chemical_potentials_from_elements_at_0_K_eV": {"Ga": 0.0, "Ge": 0.0}, "in_equilibrium_with": ["the phases into which the crystal would decompose, in its place", "elemental Ga", "elemental Ge"]}}, "measured": ["Measured on Ge (diamond, Fd-3m): defect level above the valence band 0.0108 eV (for Ga, acceptor).", "Measured on Ge (diamond, Fd-3m): defect level above the valence band 0.0108 eV (for Ga, acceptor, substitutional).", "Measured on Ge (diamond, Fd-3m): defect level above the valence band 0.011 eV (for Ga, acceptor).", "Measured on Ge (Fd-3m): defect level above the valence band 10.8 meV (for Ga, acceptor, ground state)."], "structure": {"cell": {"a": 4.004, "c": 13.144}, "sites": [["Ge", "4e", 0, 0, 0.0932], ["Ge", "4f", "1/3", "2/3", 0.1559]], "relaxed_in": "r²SCAN", "starting_structure": "a calculated one from the Materials Project"}, "ground_state": {"method": "r²SCAN", "program": "our DFT code", "energy_above_hull_meV_per_atom": 8, "magnetic_order": "none"}, "notes_on_the_results": {"notes": ["Aligned by the mean electrostatic potential, HSE06's valence-band top lies 0.11 eV below r²SCAN's, and its conduction-band bottom 0.17 eV above r²SCAN's, whose gap is 0.28 eV with the supercell's settings. Unless it is said below, a deep level stays put while those edges move, so its depth changes by that edge's shift.", "The level (0/−1) is shallow: no deeper state of its hole was found by a search that began in PBEsol, and a hydrogen-like model with a calculated band mass of 0.36 free-electron masses binds it by roughly 0.022 eV.", "At a charge of −1, it has 4 Ge at 2.42 to 2.45 Å, where Ge had 4 Ge at 2.46 Å.", "These energies put the crystal 8 meV per atom above its competing phases of other formulas, which is within the functional's error, so it is taken as level with them, which narrows the chemical potentials' range or fixes them.", "With the Fermi level at the valence-band top, the formation energy is 0.70 eV at a charge of +1. By these runs that charge is never stable, and in a larger cell the defect may not keep it.", "With the Fermi level less than 0.48 eV below the conduction-band bottom its energy is below zero, so it would form until it had pushed the Fermi level back.", "The remaining notes are on the crystal's structure and ground state.", "Another structure of this formula, a measured one (COD 9011999) in space group Fd-3m, lies 7 meV per atom below the crystal.", "In r²SCAN, a gap as narrow as this crystal's is often half the real one, or less."]}, "run_times": {"this_property": ["Our DFT code, r²SCAN single point (8 atoms, 72 k-points): 5 s on 4 vCPUs (AMD EPYC).", "Our DFT code, HSE06 single point with band energies, 2 runs (8 atoms, 98 k-points): 35 s (bands at 1 k-point) and 49 s (bands at 3 k-points) on 16 vCPUs (AMD EPYC).", "Our DFT code, r²SCAN single point with band energies (8 atoms, 147 k-points, bands at 4 k-points): 6 s on 4 vCPUs (AMD EPYC).", "Our DFT code, r²SCAN DFPT permittivity and Born charges with their ground state (8 atoms, 72 k-points): 4.7 min on 4 vCPUs (AMD EPYC).", "Our DFT code, r²SCAN DFPT Γ-point phonons with their ground state (8 atoms, 72 k-points): 3.4 min on 16 vCPUs (AMD EPYC).", "pydefect, finite-size charge corrections, 8 runs: 2 to 3 s each on 4 vCPUs (Intel Xeon), summing to 22 s.", "Its runs, timed or not, include those on the perfect crystal, and any on an element, but not those behind its hull of competing phases."]}}